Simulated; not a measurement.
{"formula": "Cs2TeI6", "space_group": "Fm-3m", "property": "point defect", "of": {"defect": "Sr on Cs's site"}, "method": {"name": "HSE06 supercell at one k-point, with the atoms held where r²SCAN+rVV10 left them after a search in PBEsol, and corrected for its size", "program": "VASP 6.6.1, with our DFT code for the band gap and the permittivities, and pydefect 0.10.1 for the correction"}, "notes": ["Charges from +1 to −1 were calculated, in a supercell of 54 atoms whose images lie 14.3 Å apart. There, at one mean-value k-point, away from Γ, VASP relaxed twelve defect structures with PBEsol, and then, with r²SCAN+rVV10, the best at each charge that the defect held. A relaxation stops, often at its first step in the second functional, once it is predicted to gain under 4 meV more in the first or 8 meV in the second, and that gain is counted. One that runs out of steps may have up to 50 meV left. The size correction (after Kumagai and Oba) uses a static permittivity of 9.0.", "Only the nearest neighbours are listed, so longer bonds may be left out.", "The remaining notes are on the crystal's structure and ground state.", "The gap of a halide in r²SCAN+rVV10 is typically 25 to 35% too narrow, by our tests.", "With spin–orbit coupling a gap in r²SCAN+rVV10 is usually too narrow, so it needn't be nearer the real one than the gap without."], "caution": "Some of these results are doubtful; see the notes after them.", "values": {"host_band_gap_eV": 1.77, "stable_charges": [1, 0], "further_charges_may_be_stable": true, "transition_levels": [{"charges": "+1/0", "above_valence_band_eV": null, "below_conduction_band_eV": null}]}, "structure": {"cell": {"a": 11.683}, "sites": [["Cs", "8c", 0.25, 0.25, 0.25], ["Te", "4a", 0, 0, 0], ["I", "24e", 0.252, 0, 0]], "relaxed_in": "r²SCAN+rVV10", "starting_structure": "a calculated one from the Materials Project"}, "ground_state": {"method": "r²SCAN+rVV10", "program": "our DFT code", "energy_above_hull_meV_per_atom": 0, "magnetic_order": "none"}, "notes_on_the_results": {"notes": ["VASP then ran HSE06 on four of the defect's structures and on the perfect cell, with the atoms held. Those are the states that were stable in r²SCAN or might become so, and the hybrid hasn't tested any other charge. The valence-band top is the perfect cell's highest level, moved by r²SCAN's step from its k-point to the true top, and the gap of 1.8 eV is HSE06's by our DFT code. These values leave out spin–orbit coupling, which narrows the ground state's gap by 0.23 eV.", "As the Fermi level rises through the gap, the defect's charge goes from +1 to 0. (+1/0) isn't settled: at a charge of 0, the study in r²SCAN, with self-interaction taken out, traps its electron, and the hybrid binds it less than that study does, and by under 0.6 eV if at all, on a structure from that study. It isn't known whether the defect can turn negative.", "Counting from the valence-band top, the study from r²SCAN+rVV10's energies, in the same gap, has (+1/0) at 1.40 eV. That study's energy at a charge of 0 isn't plain r²SCAN's, whose self-interaction tends to spread a carrier. The trapped electron's energy is taken from its orbital, as calculated in the same structure without that carrier.", "At a charge of +1, it has 8 I at 3.47 to 3.64 Å, where Cs had 12 I at 4.13 Å (of which 4 I are now 5.13 to 5.22 Å away), and lies 1.1 Å off the site, and 4 I atoms have moved 0.6 to 0.8 Å towards the defect's site.", "With self-interaction taken out, the study in r²SCAN traps an electron 0.37 eV from the conduction-band bottom, at a charge of 0. Methods can differ by half an eV or more on such a carrier, even on one structure.", "At a charge of −1 at least one starting structure didn't settle, or rearranged the whole cell, and is left out.", "These further numbers aren't settled. A state at a charge of 0 isn't counted, since a carrier is bound less than in r²SCAN with its self-interaction taken out. If it is counted, then by HSE06's own states, at +1, 0 and −1, (+1/0) lies 0.01 eV inside the conduction band.", "No starting structure put a second electron into the first one's distortion, so a state with two may lie lower than any here, which would deepen its level or add one."], "on_the_method": {"known_error": "Twenty donors' levels were 0.13 eV from measured ones on average, but the eight deeper than 0.1 eV were 0.3 off and the worst 1.2."}}, "run_times": {"this_property": ["Our DFT code, r²SCAN single point, 2 runs (9 atoms): 7 s (3×3×3 k-mesh) and 9 s (5×5×5 k-mesh) on 4 vCPUs (Intel Xeon).", "Our DFT code, r²SCAN single point with band energies, 3 runs (9 atoms, 3×3×3 k-mesh): from 9 s (bands at 15 k-points) to 11 s (bands at 22 k-points) on 4 vCPUs (Intel Xeon), summing to 30 s.", "Our DFT code, HSE06 single point (9 atoms, 4×4×4 k-mesh): 51 s on 16 vCPUs (Intel Xeon).", "Our DFT code, r²SCAN single point with band energies (9 atoms, 4×4×4 k-mesh, bands at 4 k-points): 11 s on 4 vCPUs (Intel Xeon).", "Our DFT code, r²SCAN DFPT Γ-point phonons, permittivity and Born charges with their ground state (9 atoms, 4×4×4 k-mesh, further k-points of its own for the field's response): 54 s on 16 vCPUs (Intel Xeon).", "pydefect, finite-size charge corrections, 22 runs: 2 to 3 s each on 4 vCPUs (AMD EPYC), summing to 49 s.", "Its runs, timed or not, include those on the perfect crystal, and the semilocal search for the defect's structures."]}}